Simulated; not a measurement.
{"formula": "Sc2V3Si4", "space_group": "P2_1/c", "property": "orbital make-up of the electronic states", "method": {"name": "r²SCAN, with Löwdin's projections of the states", "program": "our DFT code", "known_error": "In our tests on 61 crystals, our DFT code and VASP agreed within 0.05 eV on a centre and 1 point on a share nine times in ten, but another choice of orbitals often changes a share by 10 to 60% of itself, and typically moves a centre by 0.1 eV, or by 0.3 for an early metal's d and 0.7 for a metal's p."}, "notes": ["Our DFT code projects the states on free atoms' orbitals, made orthogonal by Löwdin's method, and our own script averages over energy, so counts and shares are approximate.", "A shell's centre is the mean energy of the middle 80% of its filled states, over all its element's atoms, and its marks are the means around their 10% and 90% points. Its count includes its share of the bonds, so a formally empty shell has one too.", "Energies are from the Fermi level, and states are counted down to −17 eV. A shell may have gaps between its marks, so its centre is a mean and needn't be a level. Weight in a distant band can pull a mark far out, and the centre too.", "Densities of states are of both spins, and are converged to about 5%, except beside narrow peaks and in dips. Those at the Fermi level are averaged over about 0.1 eV, so beside a steep edge they take in its tail.", "The rest of the states lies in shells that aren't named, such as most elements' outer s, or in no orbital, as between the atoms. Most metals' empty p shells aren't projected on, so their neighbours' counts and shares take in part of that weight.", "The d shell of Sc is wide enough to take in part of the neighbours' states, so its weight in the filled states and at the Fermi level can be too high."], "caution": "The crystal's structure or ground state is in some doubt; see the notes after the results.", "structure": {"cell": {"a": 6.608, "b": 6.601, "c": 6.487, "beta": 109.39}, "sites": [["Sc", "4e", 0.3123, 0.1688, 0.4396], ["V", "2a", 0, 0, 0], ["V", "4e", 0.2438, 0.6752, 0.2529], ["Si", "4e", 0.0058, 0.1285, 0.6311], ["Si", "4e", 0.4167, 0.5386, 0.6362]], "relaxed_in": "r²SCAN", "starting_structure": "a calculated one from the Alexandria database"}, "values": {"filled_shells": {"Sc 3d": {"electrons_per_atom": 2.1, "centre_eV": -2.1, "lower_mark_eV": -6.4, "upper_mark_eV": -0.4}, "V 3d": {"electrons_per_atom": 4.1, "centre_eV": -1.71, "lower_mark_eV": -4.5, "upper_mark_eV": -0.4}, "Si 3p": {"electrons_per_atom": 3.1, "centre_eV": -3.27, "lower_mark_eV": -6.4, "upper_mark_eV": -1.5}}, "states_at_the_fermi_level_per_eV_per_atom": 0.45, "mean_states_per_eV_per_atom_in_ranges_from_the_fermi_level": {"−1.5 to 0 eV": 0.72, "−0.3 to 0 eV": 0.53, "0 to 0.3 eV": 0.36, "0 to 1.5 eV": 0.61}, "shares_at_the_fermi_level_percent": {"V 3d": 63, "Sc 3d": 22, "Si 3p": 9, "the rest": 6}, "states_at_the_fermi_level_per_eV_per_atom_of_its_element": {"Sc 3d": 0.45, "V 3d": 0.86, "Si 3p": 0.088}}, "ground_state": {"method": "r²SCAN", "program": "our DFT code", "energy_above_hull_meV_per_atom": 0, "magnetic_order": "antiferromagnetic"}, "notes_on_the_results": {"notes": ["Within 1.5 eV of the Fermi level the density of states, per eV and atom and averaged over about 0.1 eV, is highest (0.92) at −1.25 eV. Within 1.5 eV of the Fermi level it is lowest (0.23) at +0.30 eV.", "The remaining notes are on the crystal's structure and ground state.", "DFT often gives a metal weak moments that the real one lacks, so this one's may not be real."]}, "run_times": {"this_property": ["Our DFT code, r²SCAN single point with density of states (36 atoms, 108 k-points, 660-point k-mesh for the density of states, spin-polarised): 4.5 min on 16 vCPUs (AMD EPYC)."]}}